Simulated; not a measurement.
{"formula": "PdPt3Al4", "space_group": "R3", "property": "Bader charges", "method": {"name": "r²SCAN, with Bader's analysis of the density", "program": "our DFT code", "known_error": "In our tests on over 100 crystals, our DFT code's and VASP's mean charges of an element differed by 0.01 e in the median, and by about 0.3 e at most, in perchlorates, where our DFT code's match a calculation with all the electrons."}, "notes": ["Sites are numbered by element in the order of the structure's list, and are given only where an element's atoms differ by 0.05 e or more.", "A Bader charge is not an oxidation state: in a salt it's usually smaller, and in an alloy it also counts how the atoms share the space.", "Our own script averages the atoms' charges, and gives any maximum of the density on a bond between two like atoms of a non-metal or metalloid to those atoms.", "Electrons between the atoms, as in an electride, count as an atom's unless the density has a maximum there.", "The values leave out spin–orbit coupling."], "structure": {"cell": {"a": 6.876, "c": 8.482}, "sites": [["Pd", "3a", 0, 0, 0], ["Pt", "9b", 0.036, 0.7659, 0.4628], ["Al", "3a", 0, 0, 0.6915], ["Al", "9b", 0.1026, 0.3952, 0.8998]], "relaxed_in": "r²SCAN", "starting_structure": "a calculated one from the Open Quantum Materials Database"}, "values": {"mean_charges_e": {"Pd": -1.46, "Pt": -2.32, "Al": 2.11}, "charges_of_unlike_sites_e": {"Al1": 2.14, "Al2": 2.09}, "mean_basin_volumes_Å3": {"Pd": 20.4, "Pt": 24.7, "Al": 5.3}}, "ground_state": {"method": "r²SCAN", "program": "our DFT code", "energy_above_hull_meV_per_atom": 0, "magnetic_order": "none"}, "run_times": {"this_property": ["Our DFT code, r²SCAN single point with Bader charges (8 atoms, 686 k-points): 36 s on 4 vCPUs (AMD EPYC)."]}}